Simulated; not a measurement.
{"material": "an amorphous solid of 100.0% C by atoms, at 2.3 g/cm³", "nominal_atomic_percent": {"C": 100.0}, "how_its_cells_were_made": "Learned potentials (NEPs) cooled 6 melts of about 100 atoms (starting temperature 5000 to 6500 K) at 170 to 230 K/ps, at the stated density. Of several coolings of each, the amorphous one of lowest energy was annealed by the learned potential PET-MAD. The amorphous ones were 4 from NEP89. VASP, in r²SCAN+rVV10 without spin, then relaxed each glass's atoms at 0 K. Springs hindered gas molecules from forming while it was hot. The density is an input. So fast a quench leaves far more dangling bonds than a real film has, and the composition may really crystallise or unmix.", "cells": 4, "density": {"method": "It's an input.", "g_per_cm3": 2.3}, "pressure": {"method": "The static pressure at that density, in r²SCAN+rVV10 by our DFT code.", "known_error": "It was within 1.5 GPa of VASP's in 19 films. It depends on the quench, and isn't a prediction of a deposited film's stress.", "gpa": 0.0}, "thermal_conductivity": {"method": "Calculated by the harmonic theory of Allen and Feldman, in r²SCAN+rVV10 without spin, by our plane-wave PAW DFT code. That relaxed each cell's atoms again at its volume, to 0.003 eV/Å, and found its force constants by perturbation theory, at 500 eV and the k-point (¼, ¼, ¼). They were interpolated to 4×4×4 wavevectors. The long-ranged forces of the Born charges are left out in every cell, where the filled and empty levels at that k-point, which may be a defect's, lie within 0.5 eV, and the levels there are smeared by 0.05 eV. A mode's diffusivity sums its couplings to the others by the heat flux, and we gave that sum's delta function a Gaussian's standard deviation of 2.6 to 2.7 meV, which is four spacings of the lower half of the modes. The modes have Bose–Einstein statistics, and the structure is frozen at every temperature. Anharmonicity, the long free paths of sound waves, any electrons' heat and a film's interfaces are left out.", "known_error": "It failed its check, and can read far too low. For 17 films of silicon nitride, silicon and carbon at room temperature, it gave a median 0.7 of the measured value, and 0.4 to 1.0 for eight in ten. It told them apart no better than one constant does. Hydrogenated silicon came out at a third of the measured value, and a bulk diamond-like carbon at under a tenth. Three carbon films read 0.8 to 1.5 at room temperature, and 0.4 to 0.9 at 100 K.", "numerical_tests": "In tests on ten networks' cells, more k-points moved the value at 300 K by 1% or less, and the Born charges' forces by up to 3%. Twice the atoms raised silicon's by 11%. VASP's force constants, with our own sum, agreed within about 1% in one cell.", "cautions": ["Some of these results are doubtful; see the notes after them."], "at_300_k_w_per_m_k": 1.95, "its_standard_error_over_the_cells": 0.02, "by_cell_at_300_k_w_per_m_k": {"1": 1.98, "2": 1.98, "3": 1.91, "4": 1.94}, "thermal_diffusivity_at_300_k_mm2_per_s": 1.11, "by_temperature_w_per_m_k": {"100 K": 0.463, "150 K": 0.857, "200 K": 1.26, "250 K": 1.63, "300 K": 1.95, "400 K": 2.46, "500 K": 2.8, "600 K": 3.04}, "notes_on_the_results": {"cautions": ["In every cell, halving or doubling the Gaussian changes the value at 100 K by 15 to 19%."]}}, "minimum_thermal_conductivity": {"method": "Cahill and Pohl's formula, for comparison, with the speeds of sound from Voigt's averages of VASP's r²SCAN+rVV10 elastic constants. For those a learned potential proposed how the ions follow a strain.", "known_error": "For 17 films, the value at 300 K was a median 0.75 of the measured one, and 0.55 to 1.5 for eight in ten. It told them apart no better than one constant does.", "longitudinal_and_transverse_speeds_km_per_s": [12.5, 7.23], "at_300_k_w_per_m_k": 1.8, "at_high_temperature_w_per_m_k": 3.6}, "thermodynamics": {"method": "Our harmonic sums over the same r²SCAN+rVV10 modes of our DFT code, at constant volume.", "known_error": "They weren't checked against measurements. They leave out anharmonicity, expansion, the glass transition and the configurational entropy.", "heat_capacity_j_per_g_k": {"100 K": 0.128, "150 K": 0.273, "200 K": 0.438, "250 K": 0.605, "300 K": 0.765, "400 K": 1.05, "500 K": 1.27, "600 K": 1.44}, "vibrational_entropy_at_300_k_j_per_k_and_mole_of_atoms": 5.71, "zero_point_energy_mev_per_atom": 162.0}, "vibrations": {"method": "Our sums over the same harmonic r²SCAN+rVV10 modes and Allen–Feldman diffusivities of our DFT code, with the cells pooled. A participation ratio is 1 where all atoms share a mode's energy equally.", "known_error": "They weren't checked against measurements. In four cells of various glasses, VASP's wavenumbers agreed within about 5 cm⁻¹ (root mean square). So small a cell describes the lowest band poorly, and overstates a localised mode's participation ratio.", "columns": ["per cent of the modes", "their mean diffusivity in mm²/s", "per cent of the conductivity at 300 K", "their mean participation ratio at Γ"], "by_wavenumber_per_cm": {"0 to 100": [0.4, 3.938, 4.3, null], "100 to 200": [3.1, 1.606, 11.6, 0.42], "200 to 300": [4.9, 1.395, 14.9, 0.47], "300 to 400": [6.3, 1.231, 15.1, 0.49], "400 to 500": [7.5, 1.089, 13.7, 0.49], "500 to 600": [8.0, 1.023, 11.5, 0.5], "600 to 700": [9.0, 0.949, 9.9, 0.53], "700 to 800": [10.1, 0.816, 7.6, 0.53], "800 to 900": [6.5, 1.0, 4.7, 0.5], "900 to 1000": [4.8, 1.148, 3.0, 0.37], "1000 to 1100": [5.6, 0.851, 2.0, 0.36], "1100 to 1200": [6.0, 0.513, 0.9, 0.36], "1200 to 1300": [6.2, 0.306, 0.4, 0.33], "1300 to 1400": [7.5, 0.2, 0.2, 0.29], "1400 to 1500": [6.1, 0.13, 0.1, 0.22], "1500 to 1600": [4.8, 0.083, 0.0, 0.16], "1600 to 1700": [2.4, 0.043, 0.0, 0.08], "1700 to 1800": [0.3, 0.0, 0.0, 0.03], "1900 to 2000": [0.2, 0.0, 0.0, 0.02], "2100 to 2200": [0.1, 0.0, 0.0, 0.02]}}, "notes_on_the_results": {"remarks": ["2 of the 6 melts ended with crystallites or stacked layers, and are left out."]}, "run_times": ["melt and quenches on learned NEPs in LAMMPS, and an anneal on PET-MAD-S 1.6, 6 runs (100 atoms): 2,695 to 6,347 s each on 4 vCPUs (AMD EPYC, Intel Xeon).", "r²SCAN+rVV10 relaxation, perturbation theory and Allen–Feldman sums in our DFT code, 4 runs (100 atoms): 323 to 362 s each on 16 vCPUs (AMD EPYC)."]}